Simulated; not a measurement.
{"formula": "YTaO4", "space_group": "I4_1/a", "property": "point defect", "of": {"defect": "interstitial O"}, "method": {"name": "HSE06 supercell at one k-point, with the atoms held where r²SCAN left them after a search in PBEsol, and corrected for its size", "program": "VASP 6.6.1, with our DFT code for the band gap and the permittivities, and pydefect 0.10.1 for the correction"}, "notes": ["Charges from +2 to −2 were calculated, in a supercell of 60 atoms whose images lie 9.9 Å apart. There, at one mean-value k-point, away from Γ, VASP relaxed 16 defect structures with PBEsol, and then, with r²SCAN, the best at each charge that the defect held. A relaxation stops, often at its first step in the second functional, once it is predicted to gain under 4 meV more in the first or 8 meV in the second, and that gain is counted. One that runs out of steps may have up to 50 meV left. The size correction (after Kumagai and Oba) uses a static permittivity of 15 to 21 by axis.", "Only its likeliest places were calculated, so a lower one may have been missed. Only the nearest neighbours are listed, so longer bonds may be left out.", "In such a compound of Ta, HSE06's gap may be too wide as well as too narrow, and the levels' depths err with it.", "The remaining notes are on the crystal's structure and ground state.", "In a wide-gap oxide of Ti, V, Nb, Ta, Mo or W, the gap in r²SCAN is typically 0 to 15% below the measured edge of absorption, by our tests."], "caution": "Some of these results are doubtful; see the notes after them.", "structure": {"origin_choice": 2, "cell": {"a": 5.198, "c": 10.96}, "sites": [["Y", "4a", 0, 0.25, 0.125], ["Ta", "4b", 0, 0.25, 0.625], ["O", "16f", 0.1793, 0.0015, 0.7156]], "relaxed_in": "r²SCAN", "starting_structure": "a guess, made by putting other elements into another crystal's structure, and relaxing or resizing it with learned potentials"}, "values": {"host_band_gap_eV": 6.06, "stable_charges": [2, 0, -2], "transition_levels": [{"charges": "+2/0", "above_valence_band_eV": 0.93, "below_conduction_band_eV": 5.12}, {"charges": "0/-2", "above_valence_band_eV": 2.49, "below_conduction_band_eV": 3.56}]}, "ground_state": {"method": "r²SCAN", "program": "our DFT code", "energy_above_hull_meV_per_atom": 15, "magnetic_order": "none"}, "notes_on_the_results": {"notes": ["VASP then ran HSE06 on five of the defect's structures and on the perfect cell, with the atoms held. Those are the states that were stable in r²SCAN or might become so, and the hybrid hasn't tested any other charge. The valence-band top is the perfect cell's highest level, moved by r²SCAN's step from its k-point to the true top, and the gap of 6.1 eV is HSE06's by our DFT code. These values leave out spin–orbit coupling, which narrows the ground state's gap by 0.02 eV.", "As the Fermi level rises through the gap, the defect's charge goes from +2 to 0, then −2. (+2/0) lies 0.93 eV above the valence-band top and 5.12 eV below the conduction-band bottom. It takes more than one electron at once (negative U), and there the charge +1 lies 0.16 eV higher. (0/−2) lies 2.49 eV above the valence-band top and 3.56 eV below the conduction-band bottom. It takes more than one electron at once (negative U), and there the charge −1 lies 0.22 eV higher.", "Counting from the valence-band top, the study from r²SCAN's energies, in the same gap, has (+2/+1) at 0.79 eV; (+1/0) at 0.94 eV; (0/−2) at 2.42 eV.", "At a charge of −2, it has 2 Ta at 2.02 to 2.06 Å, 3 O at 2.38 to 2.42 Å and 1 Y at 2.43 Å, and 2 O atoms have moved 0.6 to 0.7 Å away from it. At a charge of 0, it has 1 O at 1.51 Å, and one O atom has moved 0.9 Å away from it. At a charge of +2, it has 2 O at 1.45 to 1.52 Å.", "At a charge of +1, HSE06 leaves a force of 1.6 eV/Å, net of any in the perfect cell, on an atom of a localised state that misses being stable by 0.16 eV, so that state might gain up to some tenths of an eV by relaxing.", "The remaining notes are on the crystal's structure and ground state.", "The crystal lies 15 meV per atom above another structure of this formula, a measured one (COD 1535553) in space group P2/c."], "on_the_method": {"known_error": "This sort of defect wasn't checked systematically, but donors' levels deeper than 0.1 eV were 0.3 eV from measured ones on average, and anion vacancies' 0.5 eV."}}, "run_times": {"this_property": ["Our DFT code, r²SCAN single point (12 atoms, 75 k-points): 7 s on 4 vCPUs (Intel Xeon).", "Our DFT code, HSE06 single point with band energies (12 atoms, 32 k-points, bands at 4 k-points): 28 s on 16 vCPUs (Intel Xeon).", "Our DFT code, r²SCAN single point with band energies (12 atoms, 128 k-points, bands at 4 k-points): 9 s on 4 vCPUs (Intel Xeon).", "Our DFT code, r²SCAN DFPT Γ-point phonons, permittivity and Born charges with their ground state (12 atoms, 75 k-points, further k-points of its own for the field's response): 15 s on 16 vCPUs (AMD EPYC).", "pydefect, finite-size charge corrections, 19 runs: 2 to 5 s each on 4 vCPUs, summing to 51 s.", "Its runs, timed or not, include those on the perfect crystal, and the semilocal search for the defect's structures."]}}